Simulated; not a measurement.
{"material": "amorphous In₅₂Zn₃₆Sn₁₂ oxide", "nominal_atomic_percent": {"In": 21.85, "O": 57.98, "Sn": 5.04, "Zn": 15.13}, "how_its_cells_were_made": "The learned potential PET-MAD-S 1.6 cooled 6 melts of about 100 atoms (starting temperature 3100 to 3600 K) at 68 to 79 K/ps, with its pressure corrected to DFT's, to 45% of their starting temperature, and then to 300 K in a few ps. VASP, in r²SCAN+rVV10 without spin, then relaxed each glass's atoms and volume at 0 K. Springs kept the hot anions from pairing. So fast a quench leaves more disorder than a real glass has, and the composition may really crystallise or unmix.", "cell": "Number 3 of 6. One cell's values scatter about the glass's.", "atoms_in_the_cell": {"In": 22, "O": 58, "Sn": 5, "Zn": 15}, "structure": {"method": "A learned potential's quench, last relaxed in r²SCAN+rVV10 by our DFT code.", "cubic_cell_side_angstrom": 10.926, "positions_angstrom": {"In": [[9.33, 2.5, 0.29], [10.56, 4.72, 3.66], [7.53, 4.58, 1.05], [2.41, 10.48, 3.89], [0.21, 0.05, 9.21], [0.05, 8.04, 3.86], [5.95, 9.48, 7.58], [0.56, 4.98, 0.87], [6.26, 3.97, 8.4], [3.79, 7.3, 4.84], [6.63, 4.69, 4.72], [6.1, 6.92, 2.32], [3.47, 4.18, 6.51], [3.52, 4.33, 3.13], [1.04, 1.83, 6.28], [10.7, 1.3, 3.48], [9.38, 7.67, 1.08], [7.49, 1.58, 3.09], [9.4, 10.59, 6.12], [3.89, 4.34, 10.47], [2.7, 9.73, 7.19], [0.77, 6.43, 6.94]], "O": [[6.27, 4.91, 2.66], [4.28, 8.24, 6.86], [1.53, 0.84, 2.43], [4.28, 10.46, 8.49], [10.5, 9.33, 2.26], [7.93, 7.89, 2.81], [7.74, 4.22, 9.89], [8.2, 9.3, 0.19], [0.01, 2.95, 4.74], [1.58, 3.59, 7.24], [4.63, 5.14, 4.93], [4.83, 2.48, 6.93], [4.66, 6.08, 0.19], [7.57, 6.58, 0.61], [3.08, 2.88, 4.76], [9.92, 1.54, 7.03], [4.92, 0.16, 0.51], [1.73, 5.97, 8.83], [9.61, 6.27, 7.59], [1.89, 0.58, 10.68], [10.52, 6.48, 2.38], [10.79, 6.31, 5.09], [9.36, 8.78, 5.08], [9.56, 4.04, 1.72], [1.47, 4.31, 2.63], [1.6, 6.78, 0.6], [4.01, 3.12, 1.47], [2.68, 6.14, 6.24], [0.57, 0.1, 5.03], [6.89, 0.48, 8.47], [4.47, 5.04, 8.31], [4.33, 0.55, 3.35], [1.17, 8.38, 7.8], [7.09, 8.17, 8.7], [5.37, 8.4, 1.0], [3.09, 8.39, 10.02], [3.03, 9.33, 1.93], [5.13, 2.76, 9.77], [7.22, 2.47, 1.19], [3.78, 6.51, 2.76], [9.38, 1.11, 9.76], [10.06, 6.99, 10.07], [9.52, 9.83, 8.13], [9.41, 1.1, 1.88], [1.57, 0.46, 7.78], [10.47, 4.02, 10.09], [7.0, 10.49, 2.82], [2.0, 3.64, 10.73], [7.07, 10.03, 5.93], [5.35, 8.52, 3.81], [8.82, 1.14, 4.6], [0.3, 9.36, 10.53], [2.01, 8.53, 4.6], [6.18, 2.57, 4.37], [7.1, 6.79, 5.37], [3.43, 0.08, 5.71], [8.67, 4.49, 4.72], [7.74, 3.4, 7.15]], "Sn": [[5.1, 10.03, 2.2], [1.11, 7.71, 9.76], [3.43, 7.5, 0.96], [7.35, 8.65, 4.54], [4.59, 1.59, 5.09]], "Zn": [[6.69, 8.0, 10.52], [1.14, 3.92, 9.01], [1.13, 10.2, 1.18], [8.33, 1.81, 8.15], [3.47, 10.39, 10.29], [9.07, 2.84, 5.71], [8.72, 10.19, 1.82], [9.07, 7.98, 8.47], [5.43, 1.98, 0.66], [2.39, 2.01, 1.02], [5.05, 1.28, 8.5], [8.89, 6.23, 5.8], [8.14, 10.4, 9.58], [9.24, 5.28, 9.25], [3.61, 6.79, 8.06]]}}, "density": {"method": "The volume that VASP's r²SCAN+rVV10 gave after the learned potential's quench.", "known_error": "It was 4% from the measured density (root mean square) in 45 oxide glasses and dense films.", "g_per_cm3": 6.4}, "thermal_conductivity": {"method": "Calculated by the harmonic theory of Allen and Feldman, in r²SCAN+rVV10 without spin, by our plane-wave PAW DFT code. That relaxed the cell's atoms again at its volume, to 0.003 eV/Å, and found its force constants by perturbation theory, at 500 eV and Γ. They were interpolated to 4×4×4 wavevectors, with the long-ranged forces of the Born charges. A mode's diffusivity sums its couplings to the others by the heat flux, and we gave that sum's delta function a Gaussian's standard deviation of 0.96 meV, which is four spacings of the lower half of the modes. The modes have Bose–Einstein statistics, and the structure is frozen at every temperature. Anharmonicity, the long free paths of sound waves, any electrons' heat and a film's interfaces are left out.", "known_error": "It usually reads low, and it failed its check on films. For about 55 bulk oxide glasses at room temperature, it gave a median 0.8 of the measured value, and 0.65 to 1.1 for eight in ten. About a quarter of those were measured as diffusivities, which we multiplied by our own heat capacities. For 19 oxide and nitride films the median was 0.8 too, but that range was 0.5 to 1.6, and it predicted the changes between one laboratory's films no better than assuming none. In–Zn and In–Ga–Zn oxides read 0.45 to 0.75, and no oxide of Hf or Zr could be checked. Other temperatures are nearly unchecked, and the cold values can be much lower still, as Si₃N₄'s was at 100 K.", "at_300_k_w_per_m_k": 0.779, "along_x_y_and_z_at_300_k_w_per_m_k": [0.75, 0.763, 0.825], "by_temperature_w_per_m_k": {"100 K": 0.444, "150 K": 0.58, "200 K": 0.672, "250 K": 0.736, "300 K": 0.779, "400 K": 0.832, "500 K": 0.86, "600 K": 0.876}}, "dielectric_response": {"method": "Perturbation theory in r²SCAN+rVV10 by our DFT code, on a shifted 2×2×2 mesh, with the ions' part from the harmonic modes at Γ. One soft mode can dominate that part in a cell.", "known_error": "These weren't themselves checked against measurements. In 356 oxide cells both constants were a median 2% above those of a method in VASP, whose static constant erred by about 25% against measured oxides. That one was 1.6 to 1.8 times too high for five of nine films with much La or Zr, and only 0.4 to 0.6 of the four highest measured constants, those of Nb₂O₅, SrTa₂O₆, LaLuO₃ and a bismuth borate.", "electronic_dielectric_constant": 4.44, "static_dielectric_constant": 15.1, "mean_born_charges_e": {"In": 3.24, "O": -2.11, "Sn": 3.87, "Zn": 2.13}}, "run_times": ["r²SCAN+rVV10 relaxation, perturbation theory with a field and Allen–Feldman sums in our DFT code (100 atoms): 694 s on 16 vCPUs (AMD EPYC)."]}